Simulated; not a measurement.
{"formula": "Ca3Mg5", "space_group": "Cmmm", "property": "relaxed structure and formation energy", "method": {"name": "r²SCAN", "program": "dft", "known_error": "On alloys and other crystals with few anions or none in our tests, it missed measured formation enthalpies by 0.05 eV per atom and volumes by 1.5% on average. Its competing phases and elements may have used any of our builds. Put on one zero, their energies agreed within 0.13 meV per atom in nine of ten, but about one magnetic run in fifty ended in another state."}, "notes": ["The hull is built from a list of measured and predicted phases of these elements, in the same method. Most of those were relaxed by a learned potential and then loosely by DFT, which in a few left the potential's cell as it was.", "The states at the Fermi level are averaged over about 0.1 eV.", "A label such as Ca1 counts that element's sites, in the structure's order.", "The formation energy is relative to fcc Ca and hcp Mg.", "Our list of phases has no other structure of this formula, so none was compared."], "caution": "Some of these results are doubtful; see the notes after them.", "structure": {"cell": {"a": 7.98, "b": 10.914, "c": 5.343}, "sites": [["Ca", "2a", 0, 0, 0], ["Ca", "4j", 0, 0.2524, 0.5], ["Mg", "2b", 0.5, 0, 0], ["Mg", "4e", 0.25, 0.25, 0], ["Mg", "4h", 0.2643, 0, 0.5]], "relaxed_in": "r²SCAN", "before_relaxation": {"source": "a calculated one from the Alexandria database", "space_group": "Cmmm", "cell": {"a": 9.204, "b": 10.317, "c": 4.907}, "sites": [["Ca", "2a", 0, 0, 0], ["Ca", "4j", 0, 0.2604, 0.5], ["Mg", "2b", 0.5, 0, 0], ["Mg", "4e", 0.25, 0.25, 0], ["Mg", "4h", 0.2557, 0, 0.5]]}}, "values": {"formation_energy_eV_per_atom": -0.031, "energy_above_hull_meV_per_atom": 93, "cohesive_energy_eV_per_atom": 1.88, "band_gap_eV": 0.0, "states_at_fermi_level_per_eV_per_atom": 0.66, "unenhanced_sommerfeld_coefficient_mJ_per_K2_per_mol_of_atoms": 1.57, "density_g_per_cm3": 1.73, "volume_Å3_per_atom": 29.09, "magnetic_order": "none", "dimensions_of_bonding": 3, "is_polar": false, "nearest_neighbours_Å": {"Mg–Mg": 3.27, "Ca–Mg": 3.29}, "neighbours": {"Ca1": "8 Mg (4 at 3.38 and 4 at 3.40 Å) and 4 Ca at 3.84 Å", "Ca2": "10 Mg at 3.29 to 3.80 Å and 2 Ca at 3.84 Å", "Mg1": "8 Mg (4 at 3.27 and 4 at 3.38 Å) and 4 Ca at 3.80 Å", "Mg2": "6 Ca (4 at 3.33 and 2 at 3.38 Å) and 2 Mg at 3.38 Å", "Mg3": "2 Mg at 3.27 Å and 6 Ca (2 at 3.29, 2 at 3.40 and 2 at 3.47 Å)"}, "lowest_mixture_of_other_formulas": [{"formula": "CaMg2", "space_group": "P6_3/mmc", "share_of_atoms": 0.938, "formation_energy_eV_per_atom": -0.131, "structure_is_from": "the Materials Project"}, {"formula": "Ca", "share_of_atoms": 0.062}], "energy_above_that_mixture_meV_per_atom": 93}, "notes_on_the_results": {"notes": ["DFT reaches this structure both by itself and after a learned potential has taken the relaxation's first steps. No distortion of lower symmetry was looked for, except any that an order of spins or orbitals brings, so the crystal may be unstable against one.", "The crystal's relaxation moved far from the starting structure.", "No lower state came from starting with parallel or opposed spins."]}, "run_times": {"relaxation_and_ground_state": ["The learned potential PET-MAD, first guess at the structure, which DFT may not use (8 atoms): 19 s on 4 vCPUs (AMD EPYC).", "r²SCAN single point, 8 runs (8 atoms): from 12 s (192 k-points, light settings) to 32 s (160 k-points, spin-polarised, light settings) on 4 vCPUs, summing to 2.8 min.", "r²SCAN single point, 3 runs (16 atoms, spin-polarised, light settings): from 7 s (80 k-points) to 10 s (96 k-points) on 16 vCPUs (AMD EPYC), summing to 27 s.", "r²SCAN relaxation, 5 runs (8 atoms): from 7 s (192 k-points, 6 steps) to 15 s (420 k-points, 6 steps) on 16 vCPUs (AMD EPYC), summing to 53 s.", "r²SCAN relaxation (8 atoms, 64 k-points, 2 steps): 7 s on 4 vCPUs (AMD EPYC).", "r²SCAN single point with band energies (8 atoms, 192 k-points, bands at 166 k-points): 9 s on 16 vCPUs (AMD EPYC).", "Together these used 36 vCPU-minutes."]}}